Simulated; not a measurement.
{"formula": "HgZnSe2", "space_group": "I-42d", "property": "point defect", "of": {"defect": "interstitial Se"}, "method": {"name": "HSE06 supercell at one k-point, with the atoms held where r²SCAN+rVV10 left them after a search in PBEsol, and corrected for its size", "program": "VASP 6.6.1, with our DFT code for the band gap and the permittivities, and pydefect 0.10.1 for the correction"}, "notes": ["Each charge's spin was chosen at a k-point that splits degenerate levels, and in PBEsol unless another came close there, so a higher one may be the true one. Only its likeliest places were calculated, so a lower one may have been missed. Only the nearest neighbours are listed, so longer bonds may be left out."], "caution": "Some of these results are doubtful; see the notes after them.", "structure": {"cell": {"a": 5.914, "c": 11.631}, "sites": [["Hg", "4a", 0, 0, 0], ["Zn", "4b", 0, 0, 0.5], ["Se", "8d", 0.2815, 0.25, 0.125]], "relaxed_in": "r²SCAN+rVV10", "starting_structure": "a calculated one from the Alexandria database"}, "values": {"host_band_gap_eV": 1.0, "stable_charges": [2, 1, 0], "transition_levels": [{"charges": "+2/+1", "above_valence_band_eV": 0.4, "below_conduction_band_eV": 0.6}, {"charges": "+1/0", "above_valence_band_eV": 0.43, "below_conduction_band_eV": 0.57}]}, "ground_state": {"method": "r²SCAN+rVV10", "program": "our DFT code", "energy_above_hull_meV_per_atom": 17, "magnetic_order": "none"}, "notes_on_the_results": {"notes": ["Charges from +2 to −2 were calculated, in a supercell of 48 atoms whose images lie 11.0 Å apart. There, at one mean-value k-point, away from Γ, VASP relaxed 16 defect structures with PBEsol, and then, with r²SCAN+rVV10, the best at each charge that the defect held. A relaxation stops, often at its first step in the second functional, once it is predicted to gain under 4 meV more in the first or 8 meV in the second, and that gain is counted. One that runs out of steps may have up to 50 meV left. The size correction (after Kumagai and Oba) uses a static permittivity of 14.5 to 17.3 by axis, from our DFT code's perturbation theory with r²SCAN. That functional gives this crystal a direct gap of only 0.48 eV, so the permittivity is a rough one, from a coarse k-mesh that avoids the points of high symmetry.", "VASP then ran HSE06 on three of the defect's structures and on the perfect cell, with the atoms held. Those are the states that were stable in r²SCAN or might become so, and the hybrid hasn't tested any other charge. The valence-band top is the perfect cell's highest level, moved by r²SCAN's step from its k-point to the true top, and the gap of 1.0 eV is HSE06's by our DFT code. These values leave out spin–orbit coupling, which narrows the ground state's gap by 0.08 eV.", "As the Fermi level rises through the gap, the defect's charge goes from +2 to +1, then 0. (+2/+1) lies 0.40 eV above the valence-band top and 0.60 eV below the conduction-band bottom. (+1/0) lies 0.43 eV above the valence-band top and 0.57 eV below the conduction-band bottom. No negative state was found to be stable in the gap.", "Counting from the valence-band top, the study from r²SCAN+rVV10's energies, in the same gap, has (+2/+1) at 0.26 eV; (+1/0) at 0.40 eV.", "At a charge of 0, it has 1 Se at 2.36 Å and 2 Hg at 2.59 to 2.75 Å, and one Se atom has moved 1.0 Å away from it. At a charge of +1, with one unpaired electron and 63% of the atoms' spin on two Se, it has 1 Se at 2.36 Å, 1 Hg at 2.65 Å and 1 Zn at 2.75 Å, and one Se atom has moved 0.9 Å away from it. At a charge of +2, it has 3 Se at 2.44 to 2.90 Å and 1 Zn at 2.80 Å, and one Hg atom has moved 0.8 Å away from it.", "The charge +1 is stable by only 0.01 eV, which is within this method's error, so it may not be stable at all.", "The remaining notes are on the crystal's structure and ground state.", "Only estimates put some other structures of this formula higher, so one may still be lower. They rest partly on a stored DFT result in our DFT code's r²SCAN, shifted by a fit to the scale of our DFT code's r²SCAN+rVV10, and partly on a structure that a learned potential relaxed, and DFT didn't.", "In r²SCAN+rVV10, a gap as narrow as this crystal's is often half the real one, or less."], "on_the_method": {"known_error": "This sort of defect wasn't checked systematically, but donors' levels deeper than 0.1 eV were 0.3 eV from measured ones on average, and anion vacancies' 0.5 eV."}}, "run_times": {"this_property": ["Our DFT code, r²SCAN single point, 2 runs (8 atoms): 8 s (75 k-points) and 15 s (200 k-points) on 4 vCPUs (AMD EPYC).", "Our DFT code, r²SCAN single point with band energies, 2 runs (8 atoms, 147 k-points): 8 s (bands at 3 k-points) and 23 s (bands at 70 k-points) on 4 vCPUs (AMD EPYC).", "Our DFT code, HSE06 single point (8 atoms, 75 k-points): 44 s on 16 vCPUs (Intel Xeon).", "Our DFT code, r²SCAN single point with band energies (8 atoms, 5×5×5 k-mesh, bands at 4 k-points): 14 s on 4 vCPUs (Intel Xeon).", "Our DFT code, r²SCAN DFPT permittivity and Born charges with their ground state (8 atoms, 75 k-points): 23 min on 4 vCPUs (Intel Xeon).", "Our DFT code, r²SCAN DFPT Γ-point phonons with their ground state (8 atoms, 75 k-points): 12 min on 16 vCPUs (Intel Xeon).", "pydefect, finite-size charge corrections, 16 runs: 2 to 3 s each on 4 vCPUs (AMD EPYC), summing to 38 s.", "Its runs, timed or not, include those on the perfect crystal, and the semilocal search for the defect's structures."]}}